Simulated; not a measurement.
{"formula": "AlCl3", "space_group": "C2/m", "property": "a structure, formation energy and energy above competing phases from up to four learned potentials", "method": {"name": "a look by learned potentials, starting from the crystal as relaxed in r²SCAN+rVV10", "program": "UPET 0.3.1; MACE 0.3.16; ASE 3.30", "run_in": "the learned potential PET-MAD", "as_run": ["Learned potentials relaxed the crystal again, with its symmetry kept, so the structure and all values here come from their relaxations and not from DFT's. They give no moments and no gap. This is PET-MAD's structure."], "in_general": "Up to four learned potentials, and not DFT, relax the crystal, its elements and its likeliest competing phases: PET-MAD 1.6 and PET-OMATPES, which learned r²SCAN, and PET-OMat and MACE-MPA-0, which learned PBE. The first that suits it gives the values. None has dispersion or tells magnetic orders apart. For nine in ten dense, nonmagnetic crystals, volume was within 1% of r²SCAN's, and energy above competing phases within 25 meV per atom. ASE relaxes each structure, and our own scripts compare their energies. A gas is taken as a solid, with a fixed correction to r²SCAN's gas in the potentials that learned that functional.", "caveats": ["This crystal's bonds form no network in three dimensions. If its parts are held together only weakly, the volume can be far off, since the energy then changes little with the gaps between them and no potential has dispersion."]}, "notes": ["potential | learned from | space group | volume (Å³ per atom) | formation energy (eV per atom) | height above the lowest mixture (meV per atom) | height above the formula's lowest other listed structure (meV per atom)", "This crystal's bonds form no network in three dimensions. If its parts are held together only weakly, the volume can be far off, since the energy then changes little with the gaps between them and no potential has dispersion.", "Fixed settings of the potentials' relaxations of a crystal and its competing phases, unless a run says otherwise: BFGS moves the atoms and the cell together, in steps of up to 0.15 Å, until the forces are under 0.003 eV/Å or ten energies in a row lie within 0.04 meV per atom. It stops after 300 steps, or fewer in a cell of over 20 atoms, and has then settled only if its energy moved by under 2 meV per atom in the last fifth of those steps."], "structure": {"cell": {"a": 5.924, "b": 10.254, "c": 6.12, "beta": 108.36}, "sites": [["Al", "4g", 0, 0.1665, 0], ["Cl", "4i", 0.2165, 0, 0.2294], ["Cl", "8j", 0.2478, 0.1783, 0.7727]], "relaxed_in": "r²SCAN+rVV10", "starting_structure": "a measured one from the Crystallography Open Database"}, "values": {"volume_in_a_learned_potential_at_its_own_relaxed_structure_in_Å³_per_atom": 23.16, "formation_energy_in_a_learned_potential_at_its_own_relaxed_structures_in_eV_per_atom": -1.789, "energy_above_competing_phases_in_a_learned_potential_at_its_own_relaxed_structures_in_meV_per_atom": -517}, "notes_on_the_results": {"notes": ["Learned potentials relaxed the crystal again, with its symmetry kept, so the structure and all values here come from their relaxations and not from DFT's. They give no moments and no gap. This is PET-MAD's structure.", "Relaxed AlCl₃: space group C2/m, 8 atoms in the primitive cell, 23.16 Å³ per atom, 2.39 g/cm³", "{\"group\": \"C2/m\", \"cell\": {\"a\": 5.971, \"b\": 10.338, \"c\": 6.305, \"beta\": 107.84}, \"sites\": [[\"Al\", \"4g\", 0, 0.1665, 0], [\"Cl\", \"4i\", 0.2117, 0, 0.2215], [\"Cl\", \"8j\", 0.2495, 0.1793, 0.7797]]}", "Neighbours: Al has 6 Cl at 2.33 Å [AlCl₆ octahedron, angles 85 to 94°]. Cl1 has 2 Al at 2.33 Å (95° apart). Cl2 has 2 Al at 2.33 Å (95° apart). The shortest Al–Al distance is 3.44 Å.", "The strongest bonds, judged by their lengths, form layers, and the shortest contact between those is Cl–Cl at 3.82 Å.", "PET-MAD | r²SCAN | C2/m | 23.16 | −1.789 | −517 | −51", "PET-OMATPES | r²SCAN | C2/m | 23.32 | −1.770 | −506 | −31", "MACE-MPA-0 | PBE | C2/m | 25.56 | −1.500 | −430 | 3", "Each potential's energies are on its own scale. It relaxed the elements too, and the listed phases that were likeliest to compete: one compound of another formula and 2 other structures of this formula. In PET-MAD the energy above these competing phases is −517 meV per atom, which is the height above the mixture.", "PET-OMat gave no structure, since the crystal's parts lie further apart than it can feel. Given the above, the following numbers count as no result, and can be far off. PET-OMat, which ended with a gap too wide for it to feel across, gave a volume of 26.94 Å³ per atom, a formation energy of −1.510 eV per atom, a height of −431 meV per atom above the lowest mixture and a height of −12 meV per atom above the formula's lowest other listed structure.", "In each potential, the lowest mixture is 83% Al₃Cl₇ (structure by analogy, space group Pna2_1) and 17% elemental Cl (based on a solid in space group Cmce), by atoms. In PET-MAD and PET-OMATPES, the formula's lowest other listed structure is AlCl₃ (structure by analogy, space group C2/m, relaxed from P-1). In MACE-MPA-0 and PET-OMat, it is AlCl₃ (structure by analogy, space group P-1).", "Relaxing the crystal took 14 steps in PET-MAD, 19 steps in PET-OMATPES (from PET-MAD's result) and 20 steps in MACE-MPA-0."]}, "run_times": {"this_calculation": ["The learned potentials MACE-MPA-0, PET-MAD, PET-OMat and PET-OMATPES, relaxation in each, 8 runs: from 16 s (1 atom) to 68 s (40 atoms) on 4 vCPUs, summing to 4.6 min."]}}